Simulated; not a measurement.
{"formula": "BaCeZn2Si2", "space_group": "P-3m1", "property": "orbital make-up of the electronic states", "method": {"name": "r²SCAN, with Löwdin's projections of the states", "program": "our DFT code", "known_error": "In our tests on 61 crystals, our DFT code and VASP agreed within 0.05 eV on a centre and 1 point on a share nine times in ten, but another choice of orbitals often changes a share by 10 to 60% of itself, and typically moves a centre by 0.1 eV, or by 0.3 for an early metal's d and 0.7 for a metal's p."}, "notes": ["Our DFT code projects the states on free atoms' orbitals, made orthogonal by Löwdin's method, and our own script averages over energy, so counts and shares are approximate.", "A shell's centre is the mean energy of the middle 80% of its filled states, over all its element's atoms, and its marks are the means around their 10% and 90% points. Its count includes its share of the bonds, so a formally empty shell has one too.", "In our tests against measurement (in arXiv:1505.05245 and arXiv:2007.11150), r²SCAN put the d states of Zn and Cd 1.6 to 3.2 eV too high.", "Energies are from the Fermi level, and states are counted down to −12 eV, or −17 for Ba 5p, Ce 5d, Zn 3d and Si 3p. A shell may have gaps between its marks, so its centre is a mean and needn't be a level. Weight in a distant band can pull a mark far out, and the centre too.", "Densities of states are of both spins, and are converged to about 5%, except beside narrow peaks and in dips. Those at the Fermi level are averaged over about 0.1 eV, so beside a steep edge they take in its tail.", "The rest of the states lies in shells that aren't named, such as most elements' outer s, or in no orbital, as between the atoms. Most metals' empty p shells aren't projected on, so their neighbours' counts and shares take in part of that weight.", "The empty d shell of Ba is projected on for the shares, and not for the counts.", "The d shells of Ba and Ce are wide enough to take in part of the neighbours' states, so their weight in the filled states and at the Fermi level can be too high.", "These states are calculated without spin–orbit coupling, which would split Ba 5p and Ce 4f.", "The remaining notes are on the crystal's structure and ground state.", "r²SCAN leaves the 4f electron of trivalent Ce at the Fermi level, which can make an insulator a metal. A partly filled 4f shell has several states in r²SCAN, and a calculation can end in one that is up to 0.1 eV per atom above the lowest.", "r²SCAN can give a metal moments that are too large, or that the real one lacks, and can choose the wrong order."], "caution": "The crystal's structure or ground state is in some doubt; see the notes after the results.", "structure": {"cell": {"a": 4.251, "c": 9.236}, "sites": [["Ba", "1a", 0, 0, 0], ["Ce", "1b", 0, 0, 0.5], ["Zn", "2d", "1/3", "2/3", 0.2786], ["Si", "2d", "1/3", "2/3", 0.7229]], "relaxed_in": "r²SCAN", "starting_structure": "a calculated one from the Open Quantum Materials Database"}, "values": {"filled_shells": {"Ba 5p": {"electrons_per_atom": 6.0, "centre_eV": -13.87, "lower_mark_eV": -14.2, "upper_mark_eV": -13.5}, "Ce 5d": {"electrons_per_atom": 2.4, "centre_eV": -2.39, "lower_mark_eV": -7.3, "upper_mark_eV": -0.2}, "Ce 4f": {"electrons_per_atom": 1.1, "centre_eV": -0.39, "lower_mark_eV": -1.5, "upper_mark_eV": -0.2}, "Zn 3d": {"electrons_per_atom": 9.9, "centre_eV": -7.57, "lower_mark_eV": -7.9, "upper_mark_eV": -7.2}, "Si 3p": {"electrons_per_atom": 3.8, "centre_eV": -2.2, "lower_mark_eV": -5.4, "upper_mark_eV": -1.0}}, "states_at_the_fermi_level_per_eV_per_atom": 0.64, "mean_states_per_eV_per_atom_in_ranges_from_the_fermi_level": {"−1.5 to 0 eV": 0.64, "−0.3 to 0 eV": 0.64, "0 to 0.3 eV": 0.66, "0 to 1.5 eV": 1.26}, "shares_at_the_fermi_level_percent": {"Ba 5d": 33, "Ce 5d": 30, "Ce 4f": 14, "Si 3p": 8, "Zn 3d": 1, "the rest": 15}, "states_at_the_fermi_level_per_eV_per_atom_of_its_element": {"Ba 5d": 1.25, "Ce 5d": 1.15, "Ce 4f": 0.55, "Zn 3d": 0.01, "Si 3p": 0.14}}, "ground_state": {"method": "r²SCAN", "program": "our DFT code", "energy_above_hull_meV_per_atom": 0, "magnetic_order": "antiferromagnetic", "kind_of_order_is_decided_in_this_method": false}, "notes_on_the_results": {"notes": ["Within 1.5 eV of the Fermi level the density of states, per eV and atom and averaged over about 0.1 eV, is highest (3.73) at +1.45 eV. Within 1.5 eV of the Fermi level it is lowest (0.15) at −0.70 eV.", "The remaining notes are on the crystal's structure and ground state.", "The magnetic order is undecided, since the lowest states are too close to rank with confidence."]}, "run_times": {"this_property": ["Our DFT code, r²SCAN single point with density of states, 2 runs (24 atoms, 5×5×5 k-mesh, 9×9×9 k-mesh for the density of states, spin-polarised): 14 to 16 min each on 16 vCPUs (Intel Xeon).", "Of these, the runs added for the analysis of the shells (methods run: r²SCAN) used 4.3 vCPU-hours.", "Of these, the runs added for the analysis of the Fermi level (methods run: r²SCAN) used 3.7 vCPU-hours.", "A calculation may also rest on runs that weren't added for it."]}}